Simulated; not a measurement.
{"series": "Scattering at the faces of Ru (hcp), with an ordered layer of O, with one on each of the face's smallest repeats", "what_changes": "the face", "about": "These values are gathered from the members' own records, and the series may have further members that aren't given here. A pair of members is compared in the methods that have both. The methods disagree on it if two put it in opposite orders, each by more than any stated margin, and it's otherwise too close to tell if one is within that margin. Signs are counted likewise. A percentage is null where the mean size is within the margin. Agreement between methods doesn't show that they're right.", "quantities": [{"quantity": "drift_lost", "methods_and_checks": ["Plane-wave PAW DFT in the DFT code gave the probabilities with which the face reflects each Bloch state at the Fermi level of a half-infinite crystal into each other one. Boltzmann's equation then gave what that costs a current along the face, with the crystal's own band velocities and one mean free path for all states. Nothing is fitted. Structures were relaxed in r²SCAN (with rVV10 under a sheet), in cells about 1 nm wide, but for steps and ordered layers. A learned potential first relaxed any defects and roughness, and annealed or melted any cover that was laid at random, which may have ordered. All methods share those structures. Faces and their endings were chosen by their geometry, and not by their energies. drift_lost is 0 for a face that keeps every electron's velocity along it, and 1 for a diffuse one, and it passes 1 where electrons are turned back. One minus it is the specularity that gives a thick film the same resistivity under Fuchs' boundary condition on this crystal's own Fermi surface. That isn't the one that the free-electron formula would fit, nor the share that keeps its wavevector. The added resistivity times the thickness is for one such face on a film that is much thicker than the mean free path, and doesn't depend on that path. Both are means over the current's directions in the face, unless one is named. A point defect's cross-section is the rise in drift_lost over the flat bare face's, times the area for each defect. The atoms are frozen. Left out are roughness on scales beyond the cell, any conduction by surface states or by a covering layer itself, collisions while an electron lingers at the face, and a thin film's own quantised bands. This method missed its lab check. The main method differed from 14 measured rises in resistivity of thin single-crystal films, of 6 elemental metals, by a factor of 1.8 on average (all too low), with a guessed roughness or cover and the other face diffuse. In the one magnet it was over fourfold too low. It differed from 12 measured effects of covering or roughening a face by a factor of 2.0 on average, and on differences between one metal's covers did hardly better than predicting none. Nearly all of those measurements are from one laboratory. No compound has a firm check. Earlier calculations of scattering at faces missed too. For adsorbates in eight small cells, a cutoff of 570 eV, a thicker slab and a denser self-consistent mesh each moved drift_lost by at most 1.5%, four times the summed k-points by at most 3% (but one bare face's by 7%), and a deeper and finer relaxation by at most 6%. Cells 1.5 times as wide moved it by at most 3% for four rough faces and by +13% for an oxidised one, and raised four lone adsorbates' cross-sections by 0 to 23%. A smearing of 0.2 eV can itself change a face's reflections. Quantum wave packets, in tight-binding models fitted to DFT, were run on wide unrelaxed films 4 to 10 nm thick, with a lifetime of 15 fs. Their rise over the bulk's resistivity was the following multiple of this model's for the same finite film: 1.07 to 1.4 for rough Cu(111) and Cu(100), 1.4 to 1.6 for rough Rh(111), 1.6 to 2.4 for rough Mo(100), 0.8 to 0.9 for flat Cu(111), 1.2 to 1.3 for flat Rh(111), and 1.6 to 1.9 for flat Mo(100). On flat Cu(100) they gave a rise of 2 to 4%, where this model gives under 0.5%."], "members": [{"member": "Ru(0001)", "note": "It has one in each 6.3 Å². The layer's amount and order were imposed, and its stability wasn't tested. The layer was given the face's own period, so it can change no wavevector along it, as one with a moiré or with disorder could.", "r²SCAN": 0.031, "PBEsol": 0.03, "LAK": 0.031}, {"member": "Ru(10-10), ending in Ru that lies 0.78 Å above the next layer", "note": "It has one in each 11.5 Å². The layer's amount and order were imposed, and its stability wasn't tested. The layer was given the face's own period, so it can change no wavevector along it, as one with a moiré or with disorder could.", "r²SCAN": 0.462, "PBEsol": 0.457, "LAK": 0.464}], "agreement": {"margin": 0.02, "all methods": {"on_each_member's_sign": {"agree": 2, "disagree": 0}, "on_each_pair's_order": {"agree": 1, "disagree": 0}}, "PBEsol against r²SCAN": {"on_each_member's_sign": {"agree": 2, "disagree": 0}, "on_each_pair's_order": {"agree": 1, "disagree": 0}, "mean_difference": -0.003, "mean_absolute_difference_as_percent_of_the_mean_size": 1.2, "mean_absolute_difference_in_changes_between_members_as_percent_of_their_mean_size": 0.9}, "LAK against r²SCAN": {"on_each_member's_sign": {"agree": 2, "disagree": 0}, "on_each_pair's_order": {"agree": 1, "disagree": 0}, "mean_difference": 0.001, "mean_absolute_difference_as_percent_of_the_mean_size": 0.4, "mean_absolute_difference_in_changes_between_members_as_percent_of_their_mean_size": 0.5}}}, {"quantity": "one face's added resistivity times the film's thickness, in µΩ cm nm", "methods_and_checks": ["Plane-wave PAW DFT in the DFT code gave the probabilities with which the face reflects each Bloch state at the Fermi level of a half-infinite crystal into each other one. Boltzmann's equation then gave what that costs a current along the face, with the crystal's own band velocities and one mean free path for all states. Nothing is fitted. Structures were relaxed in r²SCAN (with rVV10 under a sheet), in cells about 1 nm wide, but for steps and ordered layers. A learned potential first relaxed any defects and roughness, and annealed or melted any cover that was laid at random, which may have ordered. All methods share those structures. Faces and their endings were chosen by their geometry, and not by their energies. drift_lost is 0 for a face that keeps every electron's velocity along it, and 1 for a diffuse one, and it passes 1 where electrons are turned back. One minus it is the specularity that gives a thick film the same resistivity under Fuchs' boundary condition on this crystal's own Fermi surface. That isn't the one that the free-electron formula would fit, nor the share that keeps its wavevector. The added resistivity times the thickness is for one such face on a film that is much thicker than the mean free path, and doesn't depend on that path. Both are means over the current's directions in the face, unless one is named. A point defect's cross-section is the rise in drift_lost over the flat bare face's, times the area for each defect. The atoms are frozen. Left out are roughness on scales beyond the cell, any conduction by surface states or by a covering layer itself, collisions while an electron lingers at the face, and a thin film's own quantised bands. This method missed its lab check. The main method differed from 14 measured rises in resistivity of thin single-crystal films, of 6 elemental metals, by a factor of 1.8 on average (all too low), with a guessed roughness or cover and the other face diffuse. In the one magnet it was over fourfold too low. It differed from 12 measured effects of covering or roughening a face by a factor of 2.0 on average, and on differences between one metal's covers did hardly better than predicting none. Nearly all of those measurements are from one laboratory. No compound has a firm check. Earlier calculations of scattering at faces missed too. For adsorbates in eight small cells, a cutoff of 570 eV, a thicker slab and a denser self-consistent mesh each moved drift_lost by at most 1.5%, four times the summed k-points by at most 3% (but one bare face's by 7%), and a deeper and finer relaxation by at most 6%. Cells 1.5 times as wide moved it by at most 3% for four rough faces and by +13% for an oxidised one, and raised four lone adsorbates' cross-sections by 0 to 23%. A smearing of 0.2 eV can itself change a face's reflections. Quantum wave packets, in tight-binding models fitted to DFT, were run on wide unrelaxed films 4 to 10 nm thick, with a lifetime of 15 fs. Their rise over the bulk's resistivity was the following multiple of this model's for the same finite film: 1.07 to 1.4 for rough Cu(111) and Cu(100), 1.4 to 1.6 for rough Rh(111), 1.6 to 2.4 for rough Mo(100), 0.8 to 0.9 for flat Cu(111), 1.2 to 1.3 for flat Rh(111), and 1.6 to 1.9 for flat Mo(100). On flat Cu(100) they gave a rise of 2 to 4%, where this model gives under 0.5%."], "members": [{"member": "Ru(0001)", "note": "It has one in each 6.3 Å². The layer's amount and order were imposed, and its stability wasn't tested. The layer was given the face's own period, so it can change no wavevector along it, as one with a moiré or with disorder could.", "r²SCAN": 0.22, "PBEsol": 0.22, "LAK": 0.22}, {"member": "Ru(10-10), ending in Ru that lies 0.78 Å above the next layer", "note": "It has one in each 11.5 Å². The layer's amount and order were imposed, and its stability wasn't tested. The layer was given the face's own period, so it can change no wavevector along it, as one with a moiré or with disorder could.", "r²SCAN": 3.12, "PBEsol": 3.1, "LAK": 3.14}], "agreement": {"margin": 0.3, "all methods": {"on_each_member's_sign": {"agree": 1, "disagree": 0, "too_close_to_tell": 1}, "on_each_pair's_order": {"agree": 1, "disagree": 0}}, "PBEsol against r²SCAN": {"on_each_member's_sign": {"agree": 1, "disagree": 0, "too_close_to_tell": 1}, "on_each_pair's_order": {"agree": 1, "disagree": 0}, "mean_difference": -0.01, "mean_absolute_difference_as_percent_of_the_mean_size": 0.6, "mean_absolute_difference_in_changes_between_members_as_percent_of_their_mean_size": 0.7}, "LAK against r²SCAN": {"on_each_member's_sign": {"agree": 1, "disagree": 0, "too_close_to_tell": 1}, "on_each_pair's_order": {"agree": 1, "disagree": 0}, "mean_difference": 0.01, "mean_absolute_difference_as_percent_of_the_mean_size": 0.6, "mean_absolute_difference_in_changes_between_members_as_percent_of_their_mean_size": 0.7}}}]}